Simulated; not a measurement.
{"formula": "AcScGeO5", "space_group": "C2/c", "property": "Bader charges", "method": {"name": "r²SCAN, with Bader's analysis of the density", "program": "our DFT code", "known_error": "In our tests on over 100 crystals, our DFT code's and VASP's mean charges of an element differed by 0.01 e in the median, and by about 0.3 e at most, in perchlorates, where our DFT code's match a calculation with all the electrons."}, "notes": ["A Bader charge is not an oxidation state: in a salt it's usually smaller, and in an alloy it also counts how the atoms share the space.", "Our own script averages the atoms' charges, and gives any maximum of the density on a bond between two like atoms of a non-metal or metalloid to those atoms.", "The values leave out spin–orbit coupling.", "The remaining notes are on the crystal's structure and ground state.", "The gap in r²SCAN is typically 20 to 30% too narrow, by our tests."], "structure": {"cell": {"a": 6.94, "b": 9.473, "c": 7.313, "beta": 110.94}, "sites": [["Sc", "4a", 0, 0, 0], ["Ac", "4e", 0, 0.3306, 0.25], ["Ge", "4e", 0, 0.6823, 0.25], ["O", "4e", 0, 0.0804, 0.25], ["O", "8f", 0.1075, 0.2105, 0.6139], ["O", "8f", 0.1758, 0.43, 0.9235]], "relaxed_in": "r²SCAN", "starting_structure": "a calculated one from the Alexandria database"}, "values": {"mean_charges_e": {"Sc": 2.12, "Ac": 2.34, "Ge": 2.42, "O": -1.38}, "mean_basin_volumes_Å3": {"Sc": 8.5, "Ac": 21.4, "Ge": 8.0, "O": 14.9}}, "ground_state": {"method": "r²SCAN", "program": "our DFT code", "energy_above_hull_meV_per_atom": 14, "magnetic_order": "none"}, "run_times": {"this_property": ["Our DFT code, r²SCAN single point with Bader charges (16 atoms, 175 k-points): 17 s on 16 vCPUs (Intel Xeon)."]}}